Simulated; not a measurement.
{"formula": "Ca2Fe2O7", "space_group": "Imma", "property": "electric field gradients and quadrupole couplings", "method": {"name": "r²SCAN+U (U = 2.5 eV on Fe)", "program": "dft", "known_error": "In our tests on 74 crystals, none a known magnet or with a U, 83 quadrupole couplings lay typically 10% from the measured ones, but small ones can be far off, and in four salts with nearly degenerate d orbitals Fe's Mössbauer splittings were mostly 1.6 to 3 times too large."}, "notes": ["The gradients are for atoms at rest. Vzz is the tensor's principal value of largest size. A coupling is the size of eQVzz/h, for the isotope's tabulated quadrupole moment Q (Stone, IAEA, INDC(NDS)-0833, 2021). A site's number counts its element's sites in the structure's order.", "The remaining notes are on the crystal's structure and ground state.", "r²SCAN+U can choose the wrong magnetic order, or give one to a crystal that really has none."], "caution": "Some of these results are doubtful; see the notes after them.", "values": {"sites": {"Ca1": {"Vzz_1e21_V_per_m2": -4.78, "asymmetry": 0.99, "isotope": "43Ca", "quadrupole_coupling_size_MHz": 4.72, "highest_NQR_line_MHz": 0.905}, "Ca2": {"Vzz_1e21_V_per_m2": 5.45, "asymmetry": 0.22, "isotope": "43Ca", "quadrupole_coupling_size_MHz": 5.38, "highest_NQR_line_MHz": 1.15}, "Fe1": {"Vzz_1e21_V_per_m2": -6.78, "asymmetry": 0.21}, "Fe2": {"Vzz_1e21_V_per_m2": 2.59, "asymmetry": 0.4}, "O1": {"Vzz_1e21_V_per_m2": 10.4, "asymmetry": 0.71, "Vzz_axis": "along a", "isotope": "17O", "quadrupole_coupling_size_MHz": 6.45, "highest_NQR_line_MHz": 1.79}, "O2": {"Vzz_1e21_V_per_m2": 9.41, "asymmetry": 0.06, "Vzz_axis": "towards a neighbouring Fe", "isotope": "17O", "quadrupole_coupling_size_MHz": 5.83, "highest_NQR_line_MHz": 1.75}, "O3": {"Vzz_1e21_V_per_m2": 12.3, "asymmetry": 0.74, "isotope": "17O", "quadrupole_coupling_size_MHz": 7.61, "highest_NQR_line_MHz": 2.1}}}, "structure": {"cell": {"a": 6.95, "b": 9.746, "c": 7.17}, "sites": [["Ca", "4a", 0, 0, 0], ["Ca", "4c", 0.25, 0.25, 0.25], ["Fe", "4b", 0, 0, 0.5], ["Fe", "4d", 0.25, 0.25, 0.75], ["O", "4e", 0, 0.25, 0.8482], ["O", "8h", 0, 0.091, 0.2796], ["O", "16j", 0.2032, 0.1192, 0.5666]], "relaxed_in": "r²SCAN+U (U = 2.5 eV on Fe)", "starting_structure": "a guess, made by putting other elements into another crystal's structure, and relaxing or resizing it with learned potentials"}, "ground_state": {"method": "r²SCAN+U", "program": "dft", "energy_above_hull_meV_per_atom": 135, "magnetic_order": "antiferromagnetic", "kind_of_order_is_decided_in_this_method": false}, "notes_on_the_results": {"notes": ["By Löwdin's projections, O1's p orbital along the axis of Vzz holds 1.46 electrons, and the two across it 1.71 each on average; O2's p orbital along the axis of Vzz holds 1.50 electrons, and the two across it 1.72 each on average; O3's p orbital along the axis of Vzz holds 1.44 electrons, and the two across it 1.72 each on average. These counts move charge from anions to cations, so they compare only between sites with like neighbours, and to about 0.03 electron. In our tests such counts followed large changes of a gradient, but not always those of about 10%.", "At Ca1, Ca2, Fe1 and Fe2, a coarser mesh of k-points may change the gradient by up to a quarter, or by 0.04 × 10²¹ V/m² where it is small.", "The gradients are those of the magnetic state, whose order, uneven filling of the orbitals or slight distortion can give a site a gradient or an asymmetry that the structure's symmetry forbids. Where it makes a site's atoms differ, the largest is given. Vzz runs from +11.8 to +12.3 at O3. An NQR line leaves out the hyperfine field of that order, which would split it.", "Where the asymmetry is near 1, Vzz's sign and axis say little.", "The remaining notes are on the crystal's structure and ground state.", "The magnetic order is undecided, since the lowest states are too close to rank with confidence.", "In its magnetic order, a distortion shifts atoms by up to 0.02 Å, which is averaged out in the structure that is given.", "The electrons with a U may settle in several states, and this is the lowest that a search found in this cell.", "The crystal comes out as a metal with its U, which suits insulators: a U favours moments, and an order of charges or orbitals that would open a gap can be missed."]}, "run_times": {"this_property": ["r²SCAN+U single point with electric field gradients, 2 runs (22 atoms, spin-polarised): 1.9 min (7×7×7 k-mesh) and 4.5 min (9×9×9 k-mesh) on 16 vCPUs (AMD EPYC).", "r²SCAN+U single point (22 atoms, 7×7×7 k-mesh, spin-polarised): 2.0 min on 16 vCPUs (AMD EPYC).", "Together these used 2.2 vCPU-hours."]}}